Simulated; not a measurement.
{"formula": "Zn5SeS4", "space_group": "I-4m2", "property": "point defect", "of": {"defect": "S on Zn's site", "site": ["Zn", "4e", 0, 0, 0.1957]}, "method": {"name": "r²SCAN supercell at one k-point, searched from several starting structures in PBEsol, corrected for its size, and set against HSE06's band edges", "program": "VASP 6.6.1, with our DFT code for the band edges and the permittivity, and pydefect 0.10.1 for the correction", "known_error": "This sort of defect wasn't checked systematically, but donors' levels deeper than 0.1 eV were 0.4 eV from measured ones on average, and anion vacancies' 0.6 eV; formation energies were 0.5 eV off for Schottky and Frenkel pairs, nearly all in halides, and a like calculation of neutral oxygen vacancies was 0.8 eV off."}, "notes": ["Charges from +4 to −2 were calculated, in a supercell of 90 atoms whose images lie 11.6 Å apart. There, at one mean-value k-point, away from Γ, VASP relaxed 29 defect structures with PBEsol, and then, with r²SCAN, the best at each charge that the defect held. A relaxation stops, often at its first step in the second functional, once it is predicted to gain under 4 meV more in the first or 8 meV in the second, and that gain is counted. One that runs out of steps may have up to 50 meV left. The size correction (after Kumagai and Oba) uses a static permittivity of 8.7. Of three sites it is on the one that is lowest at a charge of +4, by 0.52 and 0.53 eV in PBEsol. Its other charges were started only there, and on another site its levels may differ.", "The remaining notes are on the crystal's structure and ground state.", "The gap in r²SCAN is typically 20 to 30% too narrow, by our tests."], "caution": "Some of these results are doubtful; see the notes after them.", "values": {"host_band_gap_eV": 3.05, "stable_charges": [2, 1, 0, -1, -2], "transition_levels": [{"charges": "+2/+1", "above_valence_band_eV": 0.11, "below_conduction_band_eV": 2.94}, {"charges": "+1/0", "above_valence_band_eV": 0.64, "below_conduction_band_eV": 2.41}, {"charges": "0/-1", "above_valence_band_eV": 1.93, "below_conduction_band_eV": 1.11}, {"charges": "-1/-2", "above_valence_band_eV": 2.04, "below_conduction_band_eV": 1.0}], "formation_energy_with_fermi_level_at_valence_band_top_eV": {"+2": 1.79, "+1": 1.9, "0": 2.53, "-1": 4.46, "-2": 6.5}, "formation_energy_with_fermi_level_in_mid_gap_eV": 2.53, "growth_for_these_energies": {"favours_the_defect": "most", "chemical_potentials_from_elements_at_0_K_eV": {"S": -0.26, "Zn": -1.7}, "in_equilibrium_with": ["the phases into which the crystal would decompose, in its place", "elemental Se", "solid ZnS from the Materials Project", "solid ZnSe from the Materials Project"]}, "opposite_growth": {"chemical_potentials_from_elements_at_0_K_eV": {"S": -1.96, "Zn": 0.0}, "in_equilibrium_with": ["the phases into which the crystal would decompose, in its place", "elemental Zn", "solid ZnS from the Materials Project"], "adds_to_formation_energy_eV": 3.4}, "unpaired_electrons": {"+2": 0, "+1": 1, "0": 0, "-1": 1, "-2": 0}, "capture_of_a_carrier": {"charge_before": -1, "captures": "hole", "zero_phonon_line_eV": 1.93, "relaxation_energy_eV": 1.07, "mean_phonon_energy_meV": null, "huang_rhys_factor": null, "classical_barrier_to_nonradiative_capture_eV": null, "emission_peak_if_radiative_eV": 0.86, "emission_width_at_300_K_eV": 0.56}}, "structure": {"cell": {"a": 3.851, "c": 27.201}, "sites": [["Zn", "2a", 0, 0, 0], ["Zn", "4e", 0, 0, 0.1957], ["Zn", "4e", 0, 0, 0.4022], ["Se", "2c", 0, 0.5, 0.25], ["S", "4f", 0, 0.5, 0.0489], ["S", "4f", 0, 0.5, 0.6468]], "relaxed_in": "r²SCAN", "starting_structure": "a calculated one from the Materials Project"}, "ground_state": {"method": "r²SCAN", "program": "our DFT code", "energy_above_hull_meV_per_atom": 6, "magnetic_order": "none"}, "notes_on_the_results": {"notes": ["Aligned by the mean electrostatic potential, HSE06's valence-band top lies 0.41 eV below r²SCAN's, and its conduction-band bottom 0.20 eV above r²SCAN's, whose gap is 2.43 eV with the supercell's settings. Unless it is said below, a deep level stays put while those edges move, so its depth changes by that edge's shift.", "At a charge of +2, it has 2 Se at 2.32 Å and 2 S at 2.53 to 2.62 Å, where Zn had 2 S at 2.34 Å and 2 Se at 2.43 Å. At a charge of +1, with one unpaired electron and 65% of the atoms' spin on two S, it has 2 Se at 2.30 Å and 1 S at 2.67 Å, where Zn had 2 S at 2.34 Å and 2 Se at 2.43 Å (of which 1 S is now 2.94 Å away), and lies 0.5 Å off the site. At a charge of 0, it has 2 Se at 2.37 Å and 1 S at 2.51 Å, where Zn had 2 S at 2.34 Å and 2 Se at 2.43 Å (of which 1 S is now 3.26 Å away), and lies 0.9 Å off the site. At a charge of −1, with one unpaired electron and 50% of the atoms' spin on one S, it has 1 S at 2.09 Å and 1 Zn at 2.54 Å, where Zn had 2 S at 2.34 Å and 2 Se at 2.43 Å (of which 2 Se are now 2.87 to 3.32 Å away and 1 S is now 2.78 Å away), and lies 1.2 Å off the site. At a charge of −2, it has 1 S at 2.07 Å and 1 Zn at 2.28 Å, where Zn had 2 S at 2.34 Å and 2 Se at 2.43 Å (of which 2 Se are now 3.32 to 3.53 Å away and 1 S is now 2.85 Å away), and lies 1.6 Å off the site, and one S atom has moved 1.0 Å away from the defect's site.", "These energies put the crystal 6 meV per atom above its competing phases of other formulas, which is within the functional's error, so it is taken as level with them, which narrows the chemical potentials' range or fixes them.", "At a charge of −1 the defect can capture a hole from the valence-band top, which frees 1.93 eV. The atoms then rearrange, by 14.0 amu^½ Å in mass-weighted distance, and give 1.07 eV to phonons, so the emission peaks at 0.86 eV. Of that relaxation, 0.09 eV is the correction for the cell's size, mostly for the ions' polarisation beyond it. The motion and its forces are only those within the cell. An atom moves by 1.5 Å or more, so that distance is too long if a like site lies nearer. By the forces that set off that motion, the phonons' mean energy is 14 meV, and so the Huang–Rhys factor is 79. That makes the band 0.28 eV wide at half its height in the cold, and 0.56 eV at 300 K. The two states' parabolas cross 0.17 eV up, which is the classical barrier to capture without light. Any error in HSE06's gap passes into these energies. One pair of parabolas doesn't describe so long a move, so the phonons' energy, the Huang–Rhys factor and the barrier can't be trusted. In our tests in GaN, this method's emission peaks were 0.15 to 0.9 eV too low.", "That near the valence-band top, and at so high a charge, (+2/+1) may not lie in the gap at all, given the error of the correction for the cell's size.", "The level (+2/+1) lies inside r²SCAN's own valence band, and would leave the gap if it moved with that edge to HSE06's. The charge −1 is stable by only 0.05 eV, which is within this method's error, so it may not be stable at all. Only the nearest neighbours are listed, so longer bonds may be left out. HSE06 often makes so wide a gap too narrow, by a few tenths of an eV or, in the widest, by over 2 eV, so levels may lie further from one edge or both than is given, and one just inside the true gap may be missed. The edges' error also passes into the formation energies of charged states, and of those with a shallow or localised carrier."]}, "run_times": {"this_property": ["Our DFT code, r²SCAN single point (10 atoms, 49 k-points): 9 s on 4 vCPUs (AMD EPYC).", "Our DFT code, HSE06 single point (10 atoms, 49 k-points): 41 s on 16 vCPUs (AMD EPYC).", "Our DFT code, r²SCAN single point with band energies (10 atoms, 144 k-points, bands at 4 k-points): 14 s on 4 vCPUs (AMD EPYC).", "Our DFT code, r²SCAN DFPT Γ-point phonons, permittivity and Born charges with their ground state (10 atoms, 81 k-points, further k-points of its own for the field's response): 33 s on 16 vCPUs (AMD EPYC).", "pydefect, finite-size charge corrections, 28 runs: 2 to 4 s each on 4 vCPUs (AMD EPYC), summing to 80 s.", "Its runs, timed or not, include those on the perfect crystal, and any on an element, but not those behind its hull of competing phases."]}}